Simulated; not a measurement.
{"formula": "ZnSnO3", "space_group": "R3c", "property": "point defect", "of": {"defect": "Al on Sn's site"}, "method": {"name": "r²SCAN supercell at one k-point, searched from several starting structures in PBEsol, relaxed in VASP, given its energies by single points in our DFT code, corrected for its size, and set against HSE06's band edges", "program": "VASP 6.6.1 for the supercells' structures, with our DFT code for their energies, our DFT code for the band edges and the permittivity, and pydefect 0.10.1 for the correction", "known_error": "Twenty-four acceptors' levels were 0.26 eV from measured ones on average, and mostly too deep, and localised holes were up to 0.8 eV too deep; formation energies were 0.5 eV off for Schottky and Frenkel pairs, nearly all in halides, and a like calculation of neutral oxygen vacancies was 0.8 eV off. All those tests but the oxygen vacancies' had VASP's energies for the supercells, and not our DFT code's. The cells weren't relaxed again in our DFT code, which would usually change the energies only slightly. A capture's relaxation and emission peak are more sensitive to that."}, "notes": ["Charges from +1 to −1 were calculated, in a supercell of 80 atoms whose images lie 10.5 Å apart. There, at one mean-value k-point, away from Γ, VASP relaxed nine defect structures with PBEsol, and then, with r²SCAN, the best at each charge that the defect held. A relaxation stops, often at its first step in the second functional, once it is predicted to gain under 4 meV more in the first or 8 meV in the second, and that gain is counted. One that runs out of steps may have up to 50 meV left. The size correction (after Kumagai and Oba) uses a static permittivity of 13 to 22 by axis.", "O₂ is taken as no richer than at 1000 K and 1 bar, and all else is at 0 K.", "This Al has no valence electron left to give once the defect's charge is −1, so at +1 the further holes are on the host's atoms, some of which may have formed a new bond. Only the nearest neighbours are listed, so longer bonds may be left out. HSE06 often makes so wide a gap too narrow, by a few tenths of an eV or, in the widest, by over 2 eV, so levels may lie further from one edge or both than is given, and one just inside the true gap may be missed. The edges' error also passes into the formation energies of charged states, and of those with a shallow or localised carrier.", "The remaining notes are on the crystal's structure and ground state.", "The gap of an oxide of Zn, Cd, In or tetravalent Sn in r²SCAN is often half the real one."], "caution": "Some of these results are doubtful; see the notes after them.", "structure": {"cell": {"a": 5.27, "c": 14.02}, "sites": [["Zn", "6a", 0, 0, 0], ["Sn", "6a", 0, 0, 0.2179], ["O", "18b", 0.0358, 0.3569, 0.2876]], "relaxed_in": "r²SCAN", "starting_structure": "a calculated one from the Materials Project"}, "values": {"host_band_gap_eV": 3.14, "stable_charges": [1, 0, -1], "transition_levels": [{"charges": "+1/0", "above_valence_band_eV": null, "below_conduction_band_eV": null}, {"charges": "0/-1", "above_valence_band_eV": 0.96, "below_conduction_band_eV": 2.18, "kind": "hole localised at the defect"}], "formation_energy_with_fermi_level_at_valence_band_top_eV": {"+1": null, "0": 2.52, "-1": 3.48}, "formation_energy_with_fermi_level_in_mid_gap_eV": 1.91, "growth_for_these_energies": {"favours_the_defect": "most", "chemical_potentials_from_elements_at_0_K_eV": {"Al": -6.85, "Sn": -3.41}, "in_equilibrium_with": ["the phases into which the crystal would decompose, in its place", "O₂ gas at 1000 K and 1 bar", "solid ZnO from the Materials Project", "solid ZnAl₂O₄ from the Materials Project"]}, "unpaired_electrons": {"+1": null, "0": 1, "-1": 0}, "capture_of_a_carrier": {"charge_before": 0, "captures": "electron", "zero_phonon_line_eV": 2.18, "relaxation_energy_eV": 1.06, "mean_phonon_energy_meV": 51, "huang_rhys_factor": 20.7, "classical_barrier_to_nonradiative_capture_eV": 0.3, "emission_peak_if_radiative_eV": 1.12, "emission_width_at_300_K_eV": 0.63}}, "ground_state": {"method": "r²SCAN", "program": "our DFT code", "energy_above_hull_meV_per_atom": 32, "magnetic_order": "none"}, "notes_on_the_results": {"notes": ["Aligned by the mean electrostatic potential, HSE06's valence-band top lies 0.94 eV below r²SCAN's, and its conduction-band bottom 0.19 eV above r²SCAN's, whose gap is 2.01 eV with the supercell's settings. These values leave out spin–orbit coupling, which hardly changes the ground state's gap. Unless it is said below, a deep level stays put while those edges move, so its depth changes by that edge's shift.", "The formation energies and levels are from single points in our DFT code with r²SCAN, at the same k-point, on the structures that VASP relaxed: the perfect cell's and the defect's at charges of +1, 0 and −1, and also as the trapped hole distorts it. The elements' energies are our DFT code's too, as the chemical potentials are. The structures, the spins, the orbitals that decide which states count and the relaxation that follows a capture are VASP's. So are r²SCAN's own gap and band edges above, and the energy by which the perfect crystal traps a carrier, which therefore compares only roughly with the energies here.", "The level (+1/0) isn't settled, since if the localised hole comes out too deep, it comes out too near the valence band. At the level (0/−1) the hole is localised on a single O (one with 1 Al, 1 Sn and 2 Zn neighbours). Its energy is taken from the orbital that it empties, in the distorted cell with that orbital filled, since r²SCAN would spread it out, and moves with the valence-band top from r²SCAN to HSE06.", "At a charge of −1, it has 6 O at 1.93 to 2.00 Å, where Sn had 6 O at 2.04 to 2.10 Å. At a charge of +1, it has 6 O at 1.80 to 2.05 Å, where Sn had 6 O at 2.04 to 2.10 Å, and lies 0.3 Å off the site, and one O atom has moved 1.2 Å off its site. At a charge of 0 the defect has the localised hole. 72% of its orbital is on one O. The O's bond to Al, of 1.93 Å, lengthens by 0.09 Å, its 2 bonds to Zn, of 1.98 to 2.27 Å, lengthen by between 0.05 and 0.34 Å, and its bond to Sn, of 2.11 Å, lengthens by 0.14 Å. The O moves 0.19 Å relative to those neighbours.", "These energies put the crystal 32 meV per atom above its competing phases of other formulas, so it is taken as level with them, which narrows the chemical potentials' range or fixes them.", "At a charge of 0 the defect can capture an electron from the conduction-band bottom, which frees 2.18 eV. The atoms then move, by 2.6 amu^½ Å in mass-weighted distance, and give 1.06 eV to phonons, so the emission peaks at 1.12 eV. Of that relaxation, 0.32 eV is the correction for the cell's size, mostly for the ions' polarisation beyond it. The motion and its forces are only those within the cell. By the forces that set off that motion, the phonons' mean energy is 51 meV, and so the Huang–Rhys factor is 21. That makes the band 0.55 eV wide at half its height in the cold, and 0.63 eV at 300 K. The two states' parabolas cross 0.30 eV up, which is the classical barrier to capture without light. Any error in HSE06's gap passes into these energies. Stiff modes rule the phonons' mean energy, so the Huang–Rhys factor is a lower bound. In our tests in GaN, this method's emission peaks were 0.15 to 0.9 eV too low.", "By this method a hole also traps itself in the perfect crystal, by 0.37 eV, so no more than the rest of its depth binds it to the defect.", "With two or more holes, this defect may have a lower structure than the search found, since two O atoms can then bond, and not every pair was tried. So the values that this is likeliest to change aren't given, and the others are for the structures that were found.", "The remaining notes are on the crystal's structure and ground state.", "Only estimates put some other structures of this formula higher, so one may still be lower. They rest partly on a stored DFT result in VASP's r²SCAN+rVV10, shifted by a fit to the scale of our DFT code's r²SCAN, and partly on a structure that a learned potential relaxed, and DFT didn't."]}, "run_times": {"this_property": ["Our DFT code, r²SCAN single point, 6 runs: from 4 s (10 atoms, 108 k-points) to 2.4 min (80 atoms, 1 k-point) on 4 vCPUs, summing to 4.4 min.", "Our DFT code, HSE06 single point (10 atoms, 108 k-points): 14 s on 16 vCPUs (Intel Xeon).", "Our DFT code, r²SCAN single point with band energies, 2 runs (10 atoms, 196 k-points): 5 s (bands at 4 k-points) and 9 s (bands at 18 k-points) on 4 vCPUs.", "Our DFT code, r²SCAN DFPT Γ-point phonons, permittivity and Born charges with their ground state (10 atoms, 5×5×5 k-mesh, further k-points of its own for the field's response): 28 s on 16 vCPUs (AMD EPYC).", "pydefect, finite-size charge corrections, 16 runs: 2 to 4 s each on 4 vCPUs, summing to 39 s.", "Its runs, timed or not, include those on the perfect crystal, and any on an element, but not those behind its hull of competing phases."]}}